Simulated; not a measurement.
{"formula": "Ba2RhPtIn4", "space_group": "Amm2", "property": "relaxed structure and formation energy", "method": {"name": "r²SCAN", "program": "dft", "known_error": "On alloys and other crystals with few anions or none in our tests, it missed measured formation enthalpies by 0.05 eV per atom and volumes by 1.5% on average. Its competing phases and elements may have used one too. Put on one zero, their energies agreed within 0.13 meV per atom in nine of ten, but about one magnetic run in fifty ended in another state."}, "notes": ["A learned potential took the relaxation's first steps, and DFT finished it. No distortion of lower symmetry was looked for, except any that an order of spins or orbitals brings, so the crystal may be unstable against one.", "The values with spin–orbit coupling rest on a further run, with no atom moved. All the others leave it out.", "The hull is built from a list of measured and predicted phases of these elements, in the same method. Most of those were relaxed by a learned potential and then loosely by DFT, which in a few left the potential's cell as it was.", "In our tests the cohesive energies of 22 transition metals missed by 0.4 eV per atom on average, and a compound carries its elements' errors in proportion.", "The states at the Fermi level are averaged over about 0.1 eV.", "A label such as Ba1 counts that element's sites, in the structure's order.", "The formation energy is relative to bcc Ba, fcc Rh, fcc Pt and tetragonal In.", "Our list of phases has no other structure of this formula, so none was compared."], "structure": {"cell": {"a": 8.042, "b": 4.562, "c": 11.597}, "sites": [["Ba", "2a", 0, 0, 0], ["Ba", "2b", 0.5, 0, 0.0991], ["Rh", "2a", 0, 0, 0.2637], ["Pt", "2b", 0.5, 0, 0.8263], ["In", "4c", 0.1897, 0, 0.7157], ["In", "4c", 0.3029, 0, 0.3805]], "relaxed_in": "r²SCAN", "before_relaxation": {"source": "a calculated one from the Open Quantum Materials Database", "space_group": "Amm2", "cell": {"a": 8.177, "b": 4.554, "c": 11.464}, "sites": [["Ba", "2a", 0, 0, 0], ["Ba", "2b", 0.5, 0, 0.1092], ["Rh", "2a", 0, 0, 0.2714], ["Pt", "2b", 0.5, 0, 0.8321], ["In", "4c", 0.1911, 0, 0.7156], ["In", "4c", 0.3018, 0, 0.3915]]}}, "values": {"formation_energy_eV_per_atom": -0.687, "energy_above_hull_meV_per_atom": 0, "cohesive_energy_eV_per_atom": 3.79, "band_gap_eV": 0.0, "states_at_fermi_level_per_eV_per_atom": 0.45, "unenhanced_sommerfeld_coefficient_mJ_per_K2_per_mol_of_atoms": 1.07, "density_g_per_cm3": 8.06, "volume_Å3_per_atom": 26.59, "magnetic_order": "none", "formation_energy_with_spin_orbit_eV_per_atom": -0.68, "band_gap_with_spin_orbit_eV": 0.0, "states_at_fermi_level_with_spin_orbit_per_eV_per_atom": 0.45, "dimensions_of_bonding": 3, "is_polar": true, "nearest_neighbours_Å": {"Rh–In": 2.79, "Pt–In": 2.81, "Ba–Rh": 3.06, "Ba–Pt": 3.16}, "neighbours": {"Ba1": "3 Rh (1 at 3.06 and 2 at 3.57 Å) and 10 In (4 at 3.61, 2 at 3.63 and 4 at 3.71 Å)", "Ba2": "3 Pt (1 at 3.16 and 2 at 3.48 Å) and 10 In (2 at 3.63, 4 at 3.64 and 4 at 3.76 Å)", "Rh": "6 In (2 at 2.79 and 4 at 2.80 Å) and 3 Ba (1 at 3.06 and 2 at 3.57 Å)", "Pt": "6 In (2 at 2.81 and 4 at 2.85 Å) and 3 Ba (1 at 3.16 and 2 at 3.48 Å)", "In1": "2 Rh at 2.80 Å, 1 Pt at 2.81 Å, 3 In (1 at 3.05 and 2 at 3.11 Å) and 5 Ba (1 at 3.63, 2 at 3.64 and 2 at 3.71 Å)", "In2": "1 Rh at 2.79 Å, 2 Pt at 2.85 Å, 3 In (2 at 3.11 and 1 at 3.17 Å) and 5 Ba (2 at 3.61, 1 at 3.63 and 2 at 3.76 Å)"}, "lowest_mixture_of_other_formulas": [{"formula": "BaPtIn2", "space_group": "Cmcm", "share_of_atoms": 0.5, "formation_energy_eV_per_atom": -0.779, "structure_is_from": "the Materials Project"}, {"formula": "BaRhIn2", "space_group": "Cmcm", "share_of_atoms": 0.5, "formation_energy_eV_per_atom": -0.59, "structure_is_from": "the Materials Project"}], "energy_above_that_mixture_meV_per_atom": -2}, "notes_on_the_results": {"notes": ["No lower state came from starting with parallel or opposed spins."]}, "run_times": {"relaxation_and_ground_state": ["The learned potential PET-MAD, first guess at the structure, which DFT may not use (8 atoms): 20 s on 4 vCPUs (AMD EPYC).", "r²SCAN single point, 6 runs (8 atoms): from 15 s (162 k-points, light settings) to 43 s (480 k-points) on 4 vCPUs (AMD EPYC), summing to 2.4 min.", "r²SCAN single point, 4 runs (16 atoms, 96 k-points, spin-polarised, light settings): 22 to 32 s each on 16 vCPUs (AMD EPYC), summing to 1.9 min.", "r²SCAN relaxation, 2 runs (8 atoms): 15 s (240 k-points, 5 steps) and 33 s (480 k-points, 6 steps) on 16 vCPUs (AMD EPYC).", "r²SCAN single point with band energies (8 atoms, 240 k-points, bands at 172 k-points): 22 s on 16 vCPUs (AMD EPYC).", "r²SCAN single point with density of states (8 atoms, 96 k-points, 768-point k-mesh for the density of states): 41 s on 4 vCPUs (AMD EPYC).", "r²SCAN+SOC single point with density of states (8 atoms, 96 k-points, 768-point k-mesh for the density of states): 47 s on 16 vCPUs (AMD EPYC).", "Together these used 75 vCPU-minutes."]}}